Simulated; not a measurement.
{"title": "Ge in place of Si, by its depth in H-covered Si(001)-2×1", "sort": "surface segregation", "process": "epitaxy on Si from the vapour, or its doping, pretreatment or contamination", "equation": "Ge (deep) + Si (shallow) → Ge (shallow) + Si (deep)", "surface": "H-covered Si(001)-2×1: rows of dimers, eight to a cell. Each dangling bond bears H.", "series": [{"series": "surface segregation, as the cover changes (dopant: Ge; crystal: Si; face: (001)-2×1)", "what_changes": "the cover", "here": "H"}, {"series": "surface segregation, as the dopant changes (crystal: Si; face: (001)-2×1; cover: H)", "what_changes": "the dopant", "here": "Ge"}, {"series": "surface segregation, as the crystal changes (dopant: Ge; face: (001)-2×1; cover: H)", "what_changes": "the crystal", "here": "Si"}, {"series": "surface segregation, as the face changes (dopant: Ge; crystal: Si; cover: H)", "what_changes": "the face", "here": "(001)-2×1"}, {"series": "surface segregation, as the strain changes (dopant: Ge; crystal: Si; face: (001)-2×1; cover: H)", "what_changes": "the strain", "here": "none"}], "method": {"slab": "The slab has 14 atomic layers, and was built at the bulk's r²SCAN+rVV10 lattice constants. Its lowest two layers are held, as is the underside's ending of H. The top's reconstruction and cover were chosen, and weren't tested against others. The dopant was relaxed from the lattice's sites. No other form, such as an interstitial, was searched for. For this record DFT relaxed all but the 64 held atoms of the slab's 272 (GeSi₂₂₃H₄₈), in a periodic cell of 15.37 by 15.37 Å at 90° (2.36 nm²) that is 32.5 Å high.", "dft": "Plane-wave PAW DFT in our DFT code, with a cutoff of 510 eV (around which the plane waves fade out), the single k-point (0.25, 0.25), Gaussian smearing of 0.02 eV and a dipole correction. Structures were converged on r²SCAN+rVV10's own forces, to 0.03 eV/Å unless a doubt says otherwise, by our optimiser, in which a learned potential only chooses the next point. Each energy is then a single point with a search for lower electronic states, magnetic ones included. The values in HSE06-D3(BJ), rev-vdW-DF2, RPBE and ωB97M-V are such single points on r²SCAN+rVV10's structures, and not those methods' own minima or saddles. RPBE has no dispersion term, so can put a state that dispersion binds, as it does a large adsorbed molecule, far too high.", "search": "Each slab was relaxed by DFT from the built lattice, with no search for rebuilt forms, so a lower form may exist."}, "known_errors": ["This sort of step missed our check against measurements. Against 6 measured segregation enthalpies on Si(001) and Ge(001), r²SCAN+rVV10 was off by 0.29 eV on average (53% of their mean size), and too low in 4. On the same structures the error was 0.30 eV (53%) in HSE06-D3(BJ), 0.26 eV (47%) in rev-vdW-DF2, 0.28 eV (51%) in RPBE. Of 9 differences over 0.3 eV between those cases, r²SCAN+rVV10 had the right sign in 8, and was off by 0.39 eV (72%) on average. The references are all one laboratory's, from growth that may not have reached equilibrium, and no compound was checked.", "On our structures, mostly of non-metals, VASP's single points repeated 133 of r²SCAN+rVV10's barriers to 0.008 eV on average (1% of their mean size), and 159 reaction energies to 0.012 eV (1%). A finer k-mesh moved such values by under 0.01 eV on average (under 1%), and by 0.17 eV at most.", "Segregation energies can depend more on the k-mesh than that average, where the dopant gives a carrier. A dopant can also give its carrier to the surface's own states, and its energy then needn't have levelled off by the deep reference's layer.", "Energies are electronic ones, extrapolated to no smearing, with no zero-point, thermal or entropy terms and no spin–orbit coupling. They hold for this slab and coverage, and the slab's size wasn't varied for this case."], "values": [{"quantity": "segregation energy to the top atomic layer", "definition": "The neutral slab's energy with the Ge atom there, less that with it in the ninth atomic layer, so it's negative where the shallower site is favoured. There is one Ge atom to 236 Å² of the face, so neither state is the dilute bulk's. In a covered site the Ge atom starts bonded to that site's H.", "eV": {"r²SCAN+rVV10": 0.09, "HSE06-D3(BJ)": 0.09, "rev-vdW-DF2": 0.08, "RPBE": 0.07, "ωB97M-V": 0.11}, "agreement": "The slab's 4 methods with dispersion agree on the sign, and span 0.03 eV. RPBE, without dispersion, has the same sign as r²SCAN+rVV10."}, {"quantity": "segregation energy to the second atomic layer", "definition": "As for the value before, at this site.", "eV": {"r²SCAN+rVV10": -0.02, "HSE06-D3(BJ)": -0.02, "rev-vdW-DF2": -0.03, "RPBE": -0.02, "ωB97M-V": -0.02}, "agreement": "The slab's 4 methods with dispersion agree on the sign, and span 0.01 eV."}, {"quantity": "segregation energy to the third atomic layer (between the dimer rows)", "definition": "As for the value before, at this site.", "eV": {"r²SCAN+rVV10": -0.03, "HSE06-D3(BJ)": -0.04, "rev-vdW-DF2": -0.04, "RPBE": -0.04, "ωB97M-V": -0.03}, "agreement": "The slab's 4 methods with dispersion agree on the sign, and span 0.01 eV."}, {"quantity": "segregation energy to the third atomic layer (under a dimer row)", "definition": "As for the value before, at this site.", "eV": {"r²SCAN+rVV10": 0.02, "HSE06-D3(BJ)": 0.04, "rev-vdW-DF2": 0.02, "RPBE": 0.03, "ωB97M-V": 0.03}, "agreement": "The slab's 4 methods with dispersion agree on the sign, and span 0.02 eV."}, {"quantity": "segregation energy to the fourth atomic layer (between the dimer rows)", "definition": "As for the value before, at this site.", "eV": {"r²SCAN+rVV10": -0.04, "HSE06-D3(BJ)": -0.04, "rev-vdW-DF2": -0.04, "RPBE": -0.04, "ωB97M-V": -0.03}, "agreement": "The slab's 4 methods with dispersion agree on the sign, and span 0.01 eV. RPBE, without dispersion, has the same sign as r²SCAN+rVV10."}, {"quantity": "segregation energy to the fourth atomic layer (under a dimer row)", "definition": "As for the value before, at this site.", "eV": {"r²SCAN+rVV10": 0.03, "HSE06-D3(BJ)": 0.04, "rev-vdW-DF2": 0.04, "RPBE": 0.04, "ωB97M-V": 0.03}, "agreement": "The slab's 4 methods with dispersion agree on the sign, and span 0.01 eV."}, {"quantity": "segregation energy to the sixth atomic layer", "definition": "As for the value before, at this site.", "eV": {"r²SCAN+rVV10": 0.0, "HSE06-D3(BJ)": 0.0, "rev-vdW-DF2": 0.0, "RPBE": 0.0, "ωB97M-V": 0.0}, "agreement": "The slab's 4 methods with dispersion span 0.00 eV."}], "states": {"about": "All of these are r²SCAN+rVV10's, unless a key names another method. An atom's number is its place in the cell, and a bonded neighbour is any atom within about 1.3 times the sum of the covalent radii, which at a saddle can be a mere contact. Bader's charges are left out where their basins were doubtful, and on a slab with covalent bonds between like atoms, where their signs can mislead. Löwdin's are on another scale, and are too positive by the electrons that their orbitals miss, as their mean shows. A slab's gap and edges are those of the whole thin slab at its k-points, surface states and underside included, so they aren't the material's own. Those points omit Γ, so they can overstate even the slab's gap, and serve only to compare states. The dipole is the whole cell's, and is positive where its positive end is on top.", "each": [{"state": "Ge in the top atomic layer", "formula": "GeSi₂₂₃H₄₈", "forms_relaxed_by_dft": 1, "bonded_neighbours_Å": {"Ge11": "H271 1.54, Si23 2.39, Si27 2.39, Si12 2.44"}, "loewdin_charges_e": {"Ge11": 0.03, "mean of all atoms": 0.04}, "gap_eV": {"r²SCAN+rVV10": 1.36, "HSE06-D3(BJ)": 1.78}, "band_edges_from_the_vacuum_eV": {"r²SCAN+rVV10": {"highest_filled": -5.01, "lowest_empty": -3.66}, "HSE06-D3(BJ)": {"highest_filled": -5.24, "lowest_empty": -3.46}}, "dipole_e_Å": 0.21, "positions_Å": "Ge11 8.40 7.69 24.54; Si12 10.85 7.69 24.51; Si23 7.80 5.74 23.28; Si27 7.80 9.63 23.28; H271 7.85 7.69 25.97"}, {"state": "Ge in the second atomic layer", "formula": "GeSi₂₂₃H₄₈", "forms_relaxed_by_dft": 1, "bonded_neighbours_Å": {"Ge23": "Si7 2.39, Si11 2.39, Si39 2.40, Si38 2.41"}, "loewdin_charges_e": {"Ge23": -0.09, "mean of all atoms": 0.04}, "gap_eV": {"r²SCAN+rVV10": 1.36, "HSE06-D3(BJ)": 1.78}, "band_edges_from_the_vacuum_eV": {"r²SCAN+rVV10": {"highest_filled": -5.01, "lowest_empty": -3.66}, "HSE06-D3(BJ)": {"highest_filled": -5.24, "lowest_empty": -3.46}}, "dipole_e_Å": 0.21, "positions_Å": "Si7 8.42 3.81 24.53; Si11 8.42 7.72 24.53; Ge23 7.78 5.77 23.31; Si38 5.74 5.77 22.04; Si39 9.62 5.77 21.77"}, {"state": "Ge in the third atomic layer (between the dimer rows)", "formula": "GeSi₂₂₃H₄₈", "forms_relaxed_by_dft": 1, "bonded_neighbours_Å": {"Ge38": "Si23 2.41, Si22 2.41, Si58 2.41, Si54 2.41"}, "loewdin_charges_e": {"Ge38": -0.06, "mean of all atoms": 0.04}, "gap_eV": {"r²SCAN+rVV10": 1.35, "HSE06-D3(BJ)": 1.77}, "band_edges_from_the_vacuum_eV": {"r²SCAN+rVV10": {"highest_filled": -5.01, "lowest_empty": -3.66}, "HSE06-D3(BJ)": {"highest_filled": -5.24, "lowest_empty": -3.46}}, "dipole_e_Å": 0.21, "positions_Å": "Si22 3.70 5.77 23.31; Si23 7.83 5.77 23.31; Ge38 5.77 5.77 22.07; Si54 5.77 3.82 20.64; Si58 5.77 7.71 20.64"}, {"state": "Ge in the third atomic layer (under a dimer row)", "formula": "GeSi₂₂₃H₄₈", "forms_relaxed_by_dft": 1, "bonded_neighbours_Å": {"Ge39": "Si59 2.37, Si55 2.37, Si24 2.39, Si23 2.39"}, "loewdin_charges_e": {"Ge39": -0.08, "mean of all atoms": 0.04}, "gap_eV": {"r²SCAN+rVV10": 1.36, "HSE06-D3(BJ)": 1.78}, "band_edges_from_the_vacuum_eV": {"r²SCAN+rVV10": {"highest_filled": -5.02, "lowest_empty": -3.66}, "HSE06-D3(BJ)": {"highest_filled": -5.24, "lowest_empty": -3.46}}, "dipole_e_Å": 0.21, "positions_Å": "Si23 7.78 5.77 23.32; Si24 11.44 5.77 23.32; Ge39 9.61 5.77 21.78; Si55 9.61 3.82 20.44; Si59 9.61 7.71 20.44"}, {"state": "Ge in the fourth atomic layer (between the dimer rows)", "formula": "GeSi₂₂₃H₄₈", "forms_relaxed_by_dft": 1, "bonded_neighbours_Å": {"Ge58": "Si74 2.41, Si75 2.41, Si38 2.41, Si42 2.41"}, "loewdin_charges_e": {"Ge58": -0.07, "mean of all atoms": 0.04}, "gap_eV": {"r²SCAN+rVV10": 1.36, "HSE06-D3(BJ)": 1.78}, "band_edges_from_the_vacuum_eV": {"r²SCAN+rVV10": {"highest_filled": -5.01, "lowest_empty": -3.66}, "HSE06-D3(BJ)": {"highest_filled": -5.24, "lowest_empty": -3.46}}, "dipole_e_Å": 0.21, "positions_Å": "Si38 5.77 5.74 22.08; Si42 5.77 9.64 22.08; Ge58 5.77 7.69 20.66; Si74 3.87 7.69 19.18; Si75 7.66 7.69 19.18"}, {"state": "Ge in the fourth atomic layer (under a dimer row)", "formula": "GeSi₂₂₃H₄₈", "forms_relaxed_by_dft": 1, "bonded_neighbours_Å": {"Ge59": "Si39 2.37, Si43 2.37, Si76 2.37, Si75 2.37"}, "loewdin_charges_e": {"Ge59": -0.09, "mean of all atoms": 0.04}, "gap_eV": {"r²SCAN+rVV10": 1.35, "HSE06-D3(BJ)": 1.77}, "band_edges_from_the_vacuum_eV": {"r²SCAN+rVV10": {"highest_filled": -5.01, "lowest_empty": -3.66}, "HSE06-D3(BJ)": {"highest_filled": -5.24, "lowest_empty": -3.46}}, "dipole_e_Å": 0.21, "positions_Å": "Si39 9.61 5.74 21.80; Si43 9.61 9.64 21.80; Ge59 9.61 7.69 20.46; Si75 7.61 7.69 19.18; Si76 11.61 7.69 19.18"}, {"state": "Ge in the sixth atomic layer", "formula": "GeSi₂₂₃H₄₈", "forms_relaxed_by_dft": 1, "bonded_neighbours_Å": {"Ge87": "Si102 2.38, Si75 2.39, Si71 2.39, Si103 2.40"}, "loewdin_charges_e": {"Ge87": -0.08, "mean of all atoms": 0.04}, "gap_eV": {"r²SCAN+rVV10": 1.36, "HSE06-D3(BJ)": 1.78}, "band_edges_from_the_vacuum_eV": {"r²SCAN+rVV10": {"highest_filled": -5.01, "lowest_empty": -3.66}, "HSE06-D3(BJ)": {"highest_filled": -5.24, "lowest_empty": -3.46}}, "dipole_e_Å": 0.21, "positions_Å": "Si71 7.64 3.82 19.22; Si75 7.64 7.71 19.22; Ge87 7.65 5.77 17.84; Si102 5.74 5.77 16.43; Si103 9.64 5.77 16.49"}, {"state": "Ge in the ninth atomic layer", "formula": "GeSi₂₂₃H₄₈", "forms_relaxed_by_dft": 1, "bonded_neighbours_Å": {"Ge139": "Si122 2.38, Si151 2.39, Si155 2.39, Si123 2.39"}, "loewdin_charges_e": {"Ge139": -0.08, "mean of all atoms": 0.04}, "gap_eV": {"r²SCAN+rVV10": 1.36, "HSE06-D3(BJ)": 1.78}, "band_edges_from_the_vacuum_eV": {"r²SCAN+rVV10": {"highest_filled": -5.01, "lowest_empty": -3.66}, "HSE06-D3(BJ)": {"highest_filled": -5.24, "lowest_empty": -3.46}}, "dipole_e_Å": 0.21, "positions_Å": "Si122 5.74 7.69 15.12; Si123 9.64 7.69 15.17; Ge139 7.70 7.69 13.76; Si151 7.69 5.74 12.38; Si155 7.69 9.64 12.38"}]}, "run_times": ["r²SCAN+rVV10 relaxation in our DFT code, with the learned potential PET-MAD choosing the steps, 8 runs (272 atoms): 78 to 120 s each on 16 vCPUs (AMD EPYC).", "r²SCAN+rVV10 single point in our DFT code, with a search for lower electronic states, 8 runs (272 atoms): 210 to 243 s each on 16 vCPUs (AMD EPYC).", "rev-vdW-DF2 single point in our DFT code, with a search for lower electronic states, 8 runs (272 atoms): 117 to 134 s each on 16 vCPUs (AMD EPYC).", "RPBE single point in our DFT code, with a search for lower electronic states, 8 runs (272 atoms): 94 to 109 s each on 16 vCPUs (AMD EPYC).", "HSE06-D3(BJ) single point in our DFT code, with a search for lower electronic states, 6 runs (272 atoms): 33 to 39 s each on one H200.", "ωB97M-V single point in our DFT code, with a search for lower electronic states, 5 runs (272 atoms): 140 to 144 s each on one H200.", "HSE06-D3(BJ) single point in our DFT code, with a search for lower electronic states, 2 runs (272 atoms): 36 to 37 s each on one H100.", "ωB97M-V single point in our DFT code, with a search for lower electronic states, 3 runs (272 atoms): 148 to 154 s each on one H100."]}